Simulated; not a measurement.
{"formula": "MnTi(BO3)2", "space_group": "R-3", "property": "band gap", "method": {"name": "HSE06, without phonons or spin–orbit coupling", "program": "dft", "known_error": "In our tests on 44 magnetic insulators of 3d metals, HSE06 missed the measured gap, mostly an edge of absorption, by 0.7 eV on average, and was usually too wide."}, "notes": ["Whether the gap is direct is judged in the zone of the magnetic cell, which is twice as large as the crystal's primitive cell and folds its bands.", "Excitations within a partly filled d shell can absorb light far below this gap.", "The remaining notes are on the crystal's structure and ground state.", "r²SCAN+U can choose the wrong magnetic order, or give one to a crystal that really has none."], "caution": "The crystal's structure or ground state is in some doubt; see the notes after the results.", "structure": {"cell": {"a": 4.715, "c": 14.923}, "sites": [["Mn", "3a", 0, 0, 0], ["Ti", "3b", 0, 0, 0.5], ["B", "6c", 0, 0, 0.2437], ["O", "18f", 0.027, 0.3044, 0.2444]], "relaxed_in": "r²SCAN+U (U = 1.7 eV on Mn and 1.4 eV on Ti)", "starting_structure": "a calculated one from the Open Quantum Materials Database"}, "values": {"band_gap_eV": 3.36, "gap_type": "indirect, but nearly direct", "least_direct_gap_eV": 3.38, "sizes_of_the_largest_moments_within_atomic_spheres_μB": {"Mn": 4.33}}, "ground_state": {"method": "r²SCAN+U", "program": "dft", "energy_above_hull_meV_per_atom": 4, "band_gap_eV": 2.35, "magnetic_order": "antiferromagnetic", "kind_of_order_is_decided_in_this_method": false}, "notes_on_the_results": {"notes": ["The remaining notes are on the crystal's structure and ground state.", "The magnetic order is undecided, since the lowest states are too close to rank with confidence.", "The gap depends on the order: in r²SCAN+U and on the same k-points, another state, with a net moment of 5.0 μB per formula unit, has a gap that is 0.14 eV narrower."]}, "run_times": {"this_property": ["HSE06 single point with band energies (20 atoms, 48 k-points, bands at 4 k-points, spin-polarised): 46 s on 16 vCPUs (AMD EPYC)."]}}